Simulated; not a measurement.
{"formula": "C2H9BKN", "space_group": "P2_1/c", "property": "point defect", "of": {"defect": "Si on N's site"}, "method": {"name": "DD-RSH-CAM supercell at one k-point, with the atoms held where r²SCAN+rVV10 left them after a search in PBEsol, and corrected for its size", "program": "VASP 6.6.1, with our DFT code for the band gap and the permittivities, and pydefect 0.10.1 for the correction", "known_error": "Four deep acceptors' levels were 0.4 to 1.2 eV deeper than measured."}, "notes": ["Charges from +1 to −1 were calculated, in a supercell of 112 atoms whose images lie 10.7 Å apart. There, at one mean-value k-point, away from Γ, VASP relaxed eight defect structures with PBEsol, and then, with r²SCAN+rVV10, the best at each charge that the defect held. A relaxation stops, often at its first step in the second functional, once it is predicted to gain under 4 meV more in the first or 8 meV in the second, and that gain is counted. One that runs out of steps may have up to 50 meV left. The size correction (after Kumagai and Oba) uses a static permittivity of 3.4 to 3.7 by axis.", "Only the nearest neighbours are listed, so longer bonds may be left out.", "The remaining notes are on the crystal's structure and ground state.", "The gap in r²SCAN+rVV10 is typically 20 to 30% too narrow, by our tests."], "caution": "Some of these results are doubtful; see the notes after them.", "values": {"host_band_gap_eV": 7.51, "stable_charges": [1, 0, -1], "transition_levels": [{"charges": "+1/0", "above_valence_band_eV": 2.71, "below_conduction_band_eV": 4.8}, {"charges": "0/-1", "above_valence_band_eV": 5.36, "below_conduction_band_eV": 2.16}]}, "structure": {"cell": {"a": 10.645, "b": 5.347, "c": 9.373, "beta": 95.32}, "sites": [["K", "4e", 0.1387, 0.0264, 0.1841], ["B", "4e", 0.1524, 0.4984, 0.3454], ["C", "4e", 0.3493, 0.1884, 0.9624], ["C", "4e", 0.3632, 0.5868, 0.2664], ["N", "4e", 0.2856, 0.0976, 0.8294], ["H", "4e", 0.092, 0.1617, 0.905], ["H", "4e", 0.0971, 0.5396, 0.2257], ["H", "4e", 0.1509, 0.6958, 0.4172], ["H", "4e", 0.2925, 0.1671, 0.5081], ["H", "4e", 0.3201, 0.6427, 0.1606], ["H", "4e", 0.3679, 0.039, 0.0438], ["H", "4e", 0.377, 0.7578, 0.3333], ["H", "4e", 0.4413, 0.2296, 0.4459], ["H", "4e", 0.4572, 0.5125, 0.2519]], "relaxed_in": "r²SCAN+rVV10", "starting_structure": "a measured one from the Crystallography Open Database"}, "ground_state": {"method": "r²SCAN+rVV10", "program": "our DFT code", "energy_above_hull_meV_per_atom": 138, "magnetic_order": "none"}, "notes_on_the_results": {"notes": ["VASP then ran DD-RSH-CAM on three of the defect's structures and on the perfect cell, with the atoms held. Those are the states that were stable in r²SCAN or might become so, and the hybrid hasn't tested any other charge. The valence-band top is the perfect cell's highest level, moved by r²SCAN's step from its k-point to the true top, and the gap of 7.5 eV is DD-RSH-CAM's by our DFT code. DD-RSH-CAM's share of exact exchange falls from 100% at short range to 42% at long range, which is the inverse of the crystal's electronic permittivity, and is half way between at 0.4 Å.", "As the Fermi level rises through the gap, the defect's charge goes from +1 to 0, then −1. (+1/0) lies 2.71 eV above the valence-band top and 4.80 eV below the conduction-band bottom. (0/−1) lies 5.36 eV above the valence-band top and 2.16 eV below the conduction-band bottom.", "Counting from the valence-band top, the study from r²SCAN+rVV10's energies, in HSE06's gap of 5.0 eV, has (+1/0) at 1.03 eV; (0/−1) at 3.64 eV. That puts (+1/0) 3.99 eV and (0/−1) 1.38 eV below HSE06's conduction-band bottom.", "At a charge of −1, it has 2 C at 1.93 Å and 1 B at 2.05 Å, where N had 2 C at 1.45 Å and 1 B at 1.53 Å, and lies 0.4 Å off the site, and 4 H atoms have moved 0.6 to 0.8 Å away from the defect's site. At a charge of 0, with one unpaired electron and 69% of the atoms' spin on one Si, it has 2 C at 1.89 Å and 1 B at 1.99 Å, where N had 2 C at 1.45 Å and 1 B at 1.53 Å, and lies 0.3 Å off the site, and 5 H atoms have moved 0.6 to 0.8 Å away from the defect's site. At a charge of +1, it has 2 C at 1.84 Å, 1 H at 1.88 Å and 1 B at 1.89 Å, where N had 2 C at 1.45 Å and 1 B at 1.53 Å, and lies 0.4 Å off the site, and 6 H atoms have moved 0.6 to 0.7 Å away from the defect's site.", "At a charge of +1 at least one starting structure didn't settle, or rearranged the whole cell, and is left out.", "The remaining notes are on the crystal's structure and ground state.", "Its volume ends 7% smaller than in the measured structure from which it began. The calculation leaves out thermal and zero-point expansion."]}, "run_times": {"this_property": ["Our DFT code, r²SCAN DFPT permittivity and Born charges with their ground state (56 atoms, 24 k-points, further k-points of its own for the field's response): 34 s on 16 vCPUs (Intel Xeon).", "Our DFT code, RPA@r²SCAN dielectric matrix at one q-point with its ground state (56 atoms, 2 k-points, 2,216 empty bands, 100 eV screening cutoff): 2.5 min on 16 vCPUs (Intel Xeon).", "Our DFT code, DD-RSH-CAM single point (56 atoms, 12 k-points): 60 s on 16 vCPUs (AMD EPYC).", "Our DFT code, r²SCAN single point, 2 runs (56 atoms): 7 s (24 k-points) and 13 s (80 k-points) on 16 vCPUs (AMD EPYC).", "Our DFT code, r²SCAN single point with band energies, 2 runs (56 atoms, 24 k-points): 8 s (bands at 10 k-points) and 13 s (bands at 55 k-points) on 16 vCPUs (AMD EPYC).", "Our DFT code, HSE06 single point (56 atoms, 12 k-points): 68 s on 16 vCPUs (AMD EPYC).", "Our DFT code, r²SCAN single point with band energies (56 atoms, 48 k-points, bands at 4 k-points): 26 s on 16 vCPUs (Intel Xeon).", "Our DFT code, r²SCAN DFPT Γ-point phonons, permittivity and Born charges with their ground state (56 atoms, 24 k-points, further k-points of its own for the field's response): 1.8 min on 16 vCPUs (Intel Xeon).", "pydefect, finite-size charge corrections, 10 runs: 2 to 3 s each on 4 vCPUs, summing to 21 s.", "Its runs, timed or not, include those on the perfect crystal, and the semilocal search for the defect's structures."]}}